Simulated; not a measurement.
{"step": "SiOCH(CH2N(CH3)2)(CH3)* → dmap* + Si*", "abbreviations": {"dmap": "1-dimethylamino-2-propoxide, C5H12NO"}, "face": "NiSi(111)", "about": "Part of a network of reactions for the thermal atomic layer deposition of NiSi on itself. The slab was cut from the crystal at rev-vdW-DF2's lattice (a = 5.156, b = 3.364, c = 5.600 Å), and is 8.2 Å thick, with its lowest 57% of atoms held and Ni and Si outermost. In rev-vdW-DF2 it had the lowest surface energy, by only 1 to 3%, of 39 endings of 9 low-index faces that aren't polar, each in its smallest cell, at chemical potentials midway between those of the film's equilibria with its two neighbouring solids. In rev-vdW-DF2's tests of this slab with Cl, CO and an adatom, a finer k-mesh than the energies' moved an energy of adsorption by up to 0.01 eV (0.8%), a wider cell (where the site was the same) by 0.009 eV (0.7%), and more held layers by 0.03 eV (2.3%), where the percentages are of those energies' mean size.", "method": "Plane-wave PAW DFT in our DFT code. rev-vdW-DF2 made the structures and vibrations, from starts that learned potentials proposed, and r²SCAN+rVV10, optB88-vdW and RPBE are single points on those structures. optB88-vdW is close kin to rev-vdW-DF2, so their agreement shows little, and RPBE has no dispersion, so it binds large fragments too weakly. A star marks what is adsorbed. Each fragment is alone in its cell on a clean face, where a film that grows is crowded and rough. Energies are electronic, with no zero-point energy unless they say so. The slab is Ni42Si48, with its lowest 51 atoms held, in a cell of 1.16 nm² by 25 Å, with a dipole correction. Its k-mesh is 2×2 shifted for structures and 3×3 shifted for energies, which are extrapolated from a Gaussian smearing of 0.2 eV. Each energy had a search for lower electronic states. rev-vdW-DF2's also tested for a magnet, and the other methods have spin only where it found one. Wavenumbers are with the slab held still, so by the reduced mass the stretch of a bond to one of its atoms is too low, by up to about half where that atom is much the lighter. Reactants and products are each at their lowest found, and apart, from runs that aren't among those timed here. Atoms count as bonded within 1.22 times the sum of their covalent radii plus 0.1 Å, and hollows of different stacking aren't told apart.", "search": "The learned potential PET-MAD began 18 scans and 40 guesses with the bonds half made, and refined the lowest, which it also tried at 24 other places. Another learned potential climbed from 32 copies of the lowest tops. DFT tried 2 of the lowest paths, and a lower one may exist. Moves between sites and conformers are taken to be faster than the step. One calculator jumped between all these structures, which is the likely cause of any warning on its trajectory's energy.", "known_errors": ["Against 15 barriers of small molecules on Ru, Rh, Ir and NiAl, derived from measurements (three are those of functionals that match molecular beams, one of them RPBE), the mean absolute error was 0.41 eV (46% of the mean size) in rev-vdW-DF2, 0.50 (55%) in r²SCAN+rVV10, 0.35 (39%) in optB88-vdW and 0.16 (18%) in RPBE. On average rev-vdW-DF2 put the 7 from the gas 0.56 eV (77%) too low, the 5 splittings on the surface 0.29 eV (31%) too low and the 3 recombinations 0.28 eV (22%) too high. In rev-vdW-DF2, 29 differences between them of over 0.2 eV (0.87 on average) were 58% off, and 86% had the right sign. So rev-vdW-DF2 missed our pass mark (0.2 eV and 25%, with differences under 50% off and 85% right in sign). RPBE met it. Trends between faces are barely tested. No measured case had a halogen, a precursor or a large ligand, or was on Mo or a silicide.", "A random 162 steps were searched again on PET-MAD alone, about three times as hard and from another seed. In rev-vdW-DF2 its top was over 0.1 eV lower (about 14% of a typical barrier) in 24, and that much higher in 11. Only 10 of the lower ones were converged saddles that lead to the products, and those were at most 0.5 eV lower.", "As a test of the program alone, VASP made r²SCAN+rVV10 single points on the same structures for 1099 steps of smaller fragments without spin. Its barriers differed from our DFT code's by a mean 0.004 eV (0.6% of their mean size), and by at most 0.03."], "outcome": "The top is a saddle that was converged on DFT's forces, with a negative curvature along its mode. DFT relaxations from its two sides gave the structures before and after it. Those could stop at 0.05 eV/Å, so either may be a shelf and no true minimum.", "reaction_energy_eV": {"rev-vdW-DF2": -0.19, "r²SCAN+rVV10": -0.16, "optB88-vdW": -0.23, "RPBE": -0.16, "range": "0.07 eV, 38% of their mean size (0.07 eV without RPBE)", "signs": "agree"}, "in_rev-vdW-DF2": {"apart": {"SiOCH(CH2N(CH3)2)(CH3)*": "N to 1 Si; Si to 2 Ni and 3 Si", "dmap*": "O to 1 Si; N to 1 Si", "Si*": "Si to 2 Ni and 3 Si"}, "along_the_path": {"before": {"eV_against_the_top_on_the_structures_mesh": -0.01, "parting_O19–Si20_Å": 2.01, "bonded": "N to 1 Si; O to 1 Si; Si to 1 Ni and 2 Si"}, "top": {"eV_against_the_top_on_the_structures_mesh": 0.0, "parting_O19–Si20_Å": 2.16, "bonded": "N to 1 Si; O to 1 Si; Si to 1 Ni and 2 Si"}, "after": {"eV_against_the_top_on_the_structures_mesh": -0.94, "parting_O19–Si20_Å": 3.79, "bonded": "N to 1 Si; O to 1 Si; Si to 2 Ni and 3 Si"}}, "at_the_top": {"bonds_to_the_slab_Å": {"N10–Si(s)": [2.09], "O19–Si(s)": [1.77], "Si20–Si(s)": [2.34, 2.35], "Si20–Ni(s)": [2.75]}, "own_bonds_Å": {"C1–C5": 1.53, "C5–C7": 1.53, "C7–N10": 1.51, "N10–C11": 1.49, "N10–C15": 1.49, "C5–O19": 1.45, "O19–Si20": 2.16}, "bader_charge_e": -0.5, "bader_charges_e": {"C1": 0.02, "C5": 0.47, "C7": 0.25, "N10": -1.09, "C11": 0.26, "C15": 0.27, "O19": -1.36, "Si20": 0.36}, "work_function_eV": {"clean": 4.92, "with_it": 3.28}, "d_band_centre_of_the_bonded_atoms_when_clean_eV": -2.21, "largest_move_of_a_slab_atom_Å": 0.37}}, "run_times": ["a search for a fragment's poses with the learned potential PET-MAD (110 atoms): 773 s on 16 vCPUs (Intel Xeon).", "a search for a step's saddles with the learned potential PET-MAD (110 atoms): 1,647 s on 16 vCPUs (AMD EPYC).", "rev-vdW-DF2 search for a saddle and its ends in our DFT code, with the learned potential PET-MAD choosing the steps, 2 runs (110 atoms): 748 to 1,370 s each on 16 vCPUs (AMD EPYC, Intel Xeon).", "rev-vdW-DF2 relaxation of a slab in our DFT code (90 atoms): 40 s on 16 vCPUs (AMD EPYC).", "rev-vdW-DF2 single point on a slab in our DFT code, with a search for lower electronic states, 3 runs (90 to 110 atoms): 27 to 813 s each on 16 vCPUs (AMD EPYC, Intel Xeon).", "r²SCAN+rVV10 single point on a slab in our DFT code, with a search for lower electronic states, 2 runs (90 to 110 atoms): 126 to 149 s each on 16 vCPUs (AMD EPYC).", "optB88-vdW single point on a slab in our DFT code, with a search for lower electronic states, 2 runs (90 to 110 atoms): 44 to 66 s each on 16 vCPUs (AMD EPYC).", "RPBE single point on a slab in our DFT code, with a search for lower electronic states, 2 runs (90 to 110 atoms): 29 to 42 s each on 16 vCPUs (AMD EPYC).", "searches for saddles and their ends with a learned potential, and not DFT (110 atoms): 11 s on one shared H100.", "rev-vdW-DF2 force constants of an adsorbate by finite differences in our DFT code, 4 runs (110 atoms): 514 to 1,283 s each on 16 vCPUs (AMD EPYC, Intel Xeon)."]}